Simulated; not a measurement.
{"material": "amorphous Al₀.₇P₀.₃O₁.₈ on InAs", "family": "amorphous insulators on silicon, germanium and other cubic channels", "design": {"channel": "InAs", "host": "Al", "guest": "P", "share": 0.3, "nitrogen": 0}, "what": "one periodic stack of amorphous Al₀.₇P₀.₃O₁.₈ and InAs(001), with two interfaces", "formula": "Al45In48As40O127P19", "method": "A stack is periodic, with two abrupt interfaces on InAs(001), and has no native oxide, interlayer, hydrogen or fixed charge. Both of the channel's faces end in In. The insulator has just enough extra anions to take the electrons of the faces' cut bonds. The insulator was melted and quenched between the faces by the learned potential PET-MAD, with every mass set to 25 u, under restraints that keep the channel whole, its back bonds free of anions, the anions apart and the film unpolarised. Then r²SCAN relaxed it for up to about eight steps at one k-point, with the channel's inner planes held, and lined up the two sides by the potentials at their atoms. The insulator's edges are medians over 6 cells of the glass alone, which PET-MAD quenched and r²SCAN relaxed. They are from PBE0 with 1/ε∞ of exact exchange, in one snapshot of PET-MAD's zero-point and 300 K vibrations. The channel's edges are HSE06's at r²SCAN's lattice, with the valence edge raised as spin–orbit coupling raises r²SCAN's. The code is our DFT code, but for the channel's lattice and spin–orbit shift and the glass's ε∞, which are VASP's.", "check_against_measurements": {"summary": "This method failed its check, against internal photoemission from one group on 12 channels and photoemission from seven groups on silicon. Between channels, a change in the insulator's conduction edge over the channel's valence edge was 0.68 eV off (root mean square), where 0.5 was allowed and predicting no change gives 0.70. A change of insulator was 0.69 eV off for electrons, against 0.64, and 0.87 for holes, against 0.92. Without silica, both were about twice as far off as predicting no change. Against internal photoemission, the conduction edges of insulators other than silica lay 0.5 eV too low on silicon, on average, and 0.5 eV too high on germanium. Barriers for holes were 0.7 eV too high on average, and Al₂O₃'s and HfO₂'s on silicon 0.9 to 2.3 eV too high. Nine of the alloy channels weren't compared, SiGe among them. The channel's gap, which the barrier for electrons subtracts, is unchecked, as are the density, the permittivity and the bonds.", "properties": {}}, "caveats": ["The potential feels no long-range field, and it sets where the ions near the interface end up, and so the interface's dipole. Melting eight pairs again in r²SCAN moved their mean barriers by up to 0.7 eV, and the standard errors leave that out.", "A stack has a gap if r²SCAN gives it over 0.3 eV at its one k-point. The others are averaged in, and the mean is unsound if they are the majority.", "By our own rule, a cell is partly crystallised if its cations' strongest Bragg peak is over half a perfect crystal's. Glassy ones have 0.15 to 0.4 of it, and some lie between.", "The hybrid's gaps of these glasses can miss those of real films by about 2 eV either way. Silica's is 9.9 eV against a measured 8.9 (Afanas'ev and Stesmans, 2000)."], "against_photoemission": "This very pair wasn't compared. In the check's Al₂O₃ on InAs, the insulator's conduction edge over the channel's valence edge is 0.26 eV above one group's measured value, and the barrier for holes is 0.80 eV above what follows from that group's gap of the insulator. This design may miss by another amount.", "this_stack": {"electron_barrier_ev": 4.297, "hole_barrier_ev": 4.06, "r2scan_gap_at_one_k_point_ev": 1.187}, "mean_of_all_stacks": {"electron_barrier_ev": 4.582, "hole_barrier_ev": 3.776, "percent_with_a_gap": 80.0}, "partly_crystallised": false, "strongest_bragg_peak_of_the_cations": 0.132, "mean_atom_of_the_channel_faces": {"bonds_to_insulator_anions": 2.188, "bonds_to_insulator_cations": 0.312, "bonds_along_the_face": 0.0, "share_with_under_four_bonds": 0.062}, "largest_force_left_ev_angstrom": 0.055, "quench_ps": 14.1, "structure_from_learned_potential": {"lattice_angstrom": [[12.219, 0.0, 0.0], [0.0, 12.219, 0.0], [0.0, 0.0, 34.632]], "sites_fractional": [["In", 0.996, 0.9427, 0.455], ["In", 0.2319, 0.2607, 0.4445], ["In", 0.9966, 0.5036, 0.4366], ["In", 0.2935, 0.7669, 0.4274], ["In", 0.4335, 0.0397, 0.4538], ["In", 0.7888, 0.2632, 0.4201], ["In", 0.5609, 0.5119, 0.4483], ["In", 0.7506, 0.7744, 0.4351], ["As", 0.126, 0.3814, 0.3953], ["As", 0.3605, 0.1437, 0.3941], ["As", 0.1301, 0.8762, 0.3974], ["As", 0.4058, 0.6102, 0.3988], ["As", 0.6289, 0.3797, 0.3935], ["As", 0.9008, 0.0995, 0.3969], ["As", 0.608, 0.8993, 0.3998], ["As", 0.8758, 0.635, 0.3953], ["In", 0.0011, 0.245, 0.3523], ["In", 0.2505, 0.0034, 0.3521], ["In", 0.0043, 0.7538, 0.3524], ["In", 0.2603, 0.506, 0.3531], ["In", 0.4993, 0.2503, 0.3517], ["In", 0.7485, 0.9977, 0.3541], ["In", 0.5132, 0.7585, 0.3536], ["In", 0.7569, 0.508, 0.3514], ["As", 0.125, 0.125, 0.3087], ["As", 0.375, 0.375, 0.3087], ["As", 0.125, 0.625, 0.3087], ["As", 0.375, 0.875, 0.3087], ["As", 0.625, 0.125, 0.3087], ["As", 0.875, 0.375, 0.3087], ["As", 0.625, 0.625, 0.3087], ["As", 0.875, 0.875, 0.3087], ["In", 0.0, 0.0, 0.2646], ["In", 0.25, 0.25, 0.2646], ["In", 0.0, 0.5, 0.2646], ["In", 0.25, 0.75, 0.2646], ["In", 0.5, 0.0, 0.2646], ["In", 0.75, 0.25, 0.2646], ["In", 0.5, 0.5, 0.2646], ["In", 0.75, 0.75, 0.2646], ["As", 0.125, 0.375, 0.2205], ["As", 0.375, 0.125, 0.2205], ["As", 0.125, 0.875, 0.2205], ["As", 0.375, 0.625, 0.2205], ["As", 0.625, 0.375, 0.2205], ["As", 0.875, 0.125, 0.2205], ["As", 0.625, 0.875, 0.2205], ["As", 0.875, 0.625, 0.2205], ["In", 0.0, 0.25, 0.1764], ["In", 0.25, 0.0, 0.1764], ["In", 0.0, 0.75, 0.1764], ["In", 0.25, 0.5, 0.1764], ["In", 0.5, 0.25, 0.1764], ["In", 0.75, 0.0, 0.1764], ["In", 0.5, 0.75, 0.1764], ["In", 0.75, 0.5, 0.1764], ["As", 0.125, 0.125, 0.1323], ["As", 0.375, 0.375, 0.1323], ["As", 0.125, 0.625, 0.1323], ["As", 0.375, 0.875, 0.1323], ["As", 0.625, 0.125, 0.1323], ["As", 0.875, 0.375, 0.1323], ["As", 0.625, 0.625, 0.1323], ["As", 0.875, 0.875, 0.1323], ["In", 0.9908, 0.0097, 0.0901], ["In", 0.2377, 0.258, 0.0891], ["In", 0.9951, 0.5065, 0.0903], ["In", 0.2507, 0.7515, 0.0895], ["In", 0.4944, 0.0088, 0.0867], ["In", 0.7352, 0.261, 0.088], ["In", 0.5019, 0.5029, 0.0896], ["In", 0.7318, 0.7701, 0.0878], ["As", 0.1107, 0.3813, 0.0448], ["As", 0.3524, 0.1274, 0.0431], ["As", 0.1151, 0.8755, 0.0513], ["As", 0.3866, 0.6357, 0.0471], ["As", 0.6191, 0.3916, 0.039], ["As", 0.8634, 0.1356, 0.0479], ["As", 0.6248, 0.9042, 0.0381], ["As", 0.8672, 0.6392, 0.0503], ["In", 0.955, 0.2815, 0.0039], ["In", 0.22, 0.9939, 0.0026], ["In", 0.9692, 0.7795, 0.0075], ["In", 0.2449, 0.5153, 0.0104], ["In", 0.4432, 0.2954, 0.0114], ["In", 0.7698, 0.0242, 0.9917], ["In", 0.4966, 0.7671, 0.0005], ["In", 0.7814, 0.5155, 0.9986], ["O", 0.4456, 0.7426, 0.8586], ["Al", 0.2161, 0.8813, 0.8825], ["O", 0.0456, 0.3335, 0.5807], ["O", 0.4116, 0.2002, 0.6277], ["O", 0.1112, 0.0093, 0.9569], ["O", 0.2144, 0.9198, 0.615], ["Al", 0.1868, 0.6511, 0.5959], ["P", 0.7084, 0.6861, 0.9407], ["O", 0.5112, 0.5025, 0.733], ["O", 0.1852, 0.5403, 0.6304], ["Al", 0.8371, 0.3408, 0.4962], ["O", 0.1705, 0.6067, 0.548], ["O", 0.5463, 0.4903, 0.5101], ["P", 0.8949, 0.9034, 0.8124], ["O", 0.1947, 0.3816, 0.6808], ["O", 0.3236, 0.9377, 0.9121], ["O", 0.8408, 0.3011, 0.5887], ["O", 0.2256, 0.2072, 0.9442], ["P", 0.7502, 0.4706, 0.8098], ["Al", 0.2114, 0.5229, 0.8328], ["O", 0.2153, 0.3907, 0.8169], ["Al", 0.7017, 0.2224, 0.9065], ["O", 0.8342, 0.6362, 0.6131], ["Al", 0.6977, 0.6489, 0.5954], ["O", 0.3718, 0.7675, 0.7905], ["O", 0.8323, 0.2147, 0.8827], ["O", 0.3108, 0.0369, 0.7844], ["O", 0.8048, 0.532, 0.7776], ["O", 0.0735, 0.9036, 0.8911], ["P", 0.651, 0.8573, 0.6502], ["O", 0.9515, 0.42, 0.8968], ["O", 0.1469, 0.9329, 0.4964], ["O", 0.7123, 0.3721, 0.899], ["Al", 0.0649, 0.0214, 0.8602], ["O", 0.402, 0.3059, 0.7017], ["P", 0.9539, 0.3265, 0.61], ["O", 0.7554, 0.1378, 0.9444], ["Al", 0.0679, 0.2735, 0.5339], ["O", 0.8298, 0.0755, 0.6714], ["O", 0.3528, 0.8992, 0.9834], ["Al", 0.2821, 0.0285, 0.7368], ["O", 0.764, 0.7377, 0.7427], ["O", 0.5074, 0.1044, 0.5748], ["Al", 0.7122, 0.16, 0.6684], ["O", 0.9805, 0.6296, 0.6626], ["Al", 0.9479, 0.7224, 0.6224], ["O", 0.7332, 0.5432, 0.8462], ["O", 0.0962, 0.5184, 0.8612], ["Al", 0.2658, 0.8568, 0.5033], ["O", 0.8418, 0.0969, 0.5809], ["O", 0.7342, 0.7964, 0.9216], ["Al", 0.5336, 0.9727, 0.5905], ["Al", 0.5228, 0.4396, 0.6038], ["O", 0.5418, 0.1084, 0.4886], ["O", 0.3013, 0.7374, 0.6003], ["O", 0.9568, 0.007, 0.8259], ["O", 0.5103, 0.6219, 0.8042], ["Al", 0.9048, 0.2043, 0.6847], ["O", 0.8134, 0.6255, 0.9521], ["P", 0.449, 0.2106, 0.5855], ["Al", 0.7732, 0.9017, 0.8896], ["O", 0.4022, 0.9966, 0.7144], ["O", 0.7799, 0.2694, 0.6888], ["O", 0.3296, 0.5424, 0.8602], ["O", 0.2259, 0.8106, 0.8377], ["Al", 0.0001, 0.9186, 0.9379], ["O", 0.7808, 0.4448, 0.5221], ["O", 0.3101, 0.5337, 0.5031], ["O", 0.8421, 0.8488, 0.848], ["O", 0.5527, 0.8682, 0.6766], ["P", 0.2192, 0.501, 0.6705], ["P", 0.0422, 0.6469, 0.7022], ["O", 0.9298, 0.8584, 0.6319], ["O", 0.1403, 0.1434, 0.5432], ["O", 0.3488, 0.2257, 0.5603], ["Al", 0.1373, 0.6892, 0.9399], ["O", 0.0446, 0.0033, 0.6578], ["O", 0.6923, 0.1892, 0.6188], ["O", 0.0775, 0.7426, 0.6035], ["O", 0.24, 0.7422, 0.9077], ["O", 0.6472, 0.9675, 0.8774], ["O", 0.7385, 0.2445, 0.4768], ["O", 0.1406, 0.9773, 0.7305], ["O", 0.9737, 0.2402, 0.6401], ["O", 0.5225, 0.39, 0.6529], ["O", 0.3288, 0.3861, 0.9808], ["Al", 0.2621, 0.198, 0.5231], ["P", 0.6986, 0.9108, 0.5279], ["O", 0.3016, 0.1391, 0.4803], ["O", 0.6811, 0.6561, 0.5448], ["O", 0.4105, 0.5753, 0.9219], ["Al", 0.5985, 0.71, 0.5063], ["O", 0.9749, 0.8362, 0.7886], ["O", 0.2643, 0.2862, 0.7605], ["O", 0.8797, 0.3885, 0.4497], ["O", 0.1111, 0.5517, 0.4808], ["O", 0.2324, 0.141, 0.7022], ["O", 0.0763, 0.7645, 0.7042], ["O", 0.6989, 0.2148, 0.5483], ["Al", 0.1003, 0.0798, 0.6974], ["Al", 0.8596, 0.5382, 0.652], ["O", 0.2276, 0.7188, 0.49], ["O", 0.1813, 0.8044, 0.7666], ["O", 0.9682, 0.6092, 0.7339], ["O", 0.8879, 0.8238, 0.4623], ["O", 0.4515, 0.0386, 0.8562], ["Al", 0.4872, 0.2436, 0.6675], ["O", 0.6452, 0.957, 0.6227], ["Al", 0.6657, 0.1498, 0.5036], ["O", 0.41, 0.395, 0.7962], ["O", 0.5986, 0.1665, 0.8779], ["O", 0.67, 0.8343, 0.4945], ["O", 0.2099, 0.0221, 0.8557], ["P", 0.4769, 0.7368, 0.8156], ["O", 0.6376, 0.4276, 0.7979], ["Al", 0.0554, 0.8651, 0.7436], ["P", 0.4045, 0.4871, 0.8899], ["O", 0.0428, 0.5883, 0.9242], ["O", 0.454, 0.7951, 0.9374], ["O", 0.7841, 0.5475, 0.6918], ["O", 0.6452, 0.9529, 0.7384], ["O", 0.7373, 0.0236, 0.5135], ["Al", 0.5141, 0.4876, 0.7816], ["O", 0.6449, 0.6517, 0.4623], ["P", 0.3082, 0.3218, 0.7998], ["O", 0.0334, 0.1276, 0.8917], ["O", 0.7562, 0.8681, 0.675], ["O", 0.9442, 0.2684, 0.5142], ["P", 0.5752, 0.0569, 0.8575], ["Al", 0.7787, 0.8709, 0.7301], ["O", 0.3388, 0.5257, 0.6784], ["O", 0.1846, 0.3103, 0.5044], ["P", 0.7664, 0.1954, 0.5838], ["Al", 0.0869, 0.0166, 0.5307], ["Al", 0.3814, 0.7084, 0.9035], ["Al", 0.6421, 0.9371, 0.7889], ["Al", 0.4524, 0.4452, 0.6945], ["O", 0.2983, 0.8877, 0.5505], ["O", 0.9593, 0.0298, 0.5069], ["O", 0.847, 0.3798, 0.9787], ["O", 0.7926, 0.9295, 0.786], ["O", 0.9194, 0.9089, 0.7191], ["Al", 0.815, 0.6099, 0.7353], ["O", 0.879, 0.9822, 0.9114], ["O", 0.1426, 0.4124, 0.923], ["Al", 0.0679, 0.9108, 0.6169], ["Al", 0.5356, 0.9899, 0.7054], ["O", 0.6467, 0.7513, 0.6262], ["Al", 0.6511, 0.498, 0.8845], ["O", 0.5168, 0.4665, 0.8725], ["O", 0.0426, 0.7881, 0.9539], ["O", 0.5628, 0.8238, 0.8059], ["O", 0.4181, 0.9054, 0.6075], ["O", 0.6414, 0.6138, 0.9132], ["O", 0.9794, 0.1859, 0.9557], ["Al", 0.9052, 0.9529, 0.6701], ["P", 0.2426, 0.7555, 0.7994], ["O", 0.6421, 0.697, 0.9784], ["O", 0.4271, 0.5189, 0.58], ["Al", 0.8958, 0.1302, 0.9171], ["O", 0.1944, 0.6447, 0.9819], ["P", 0.4104, 0.9196, 0.943], ["P", 0.0582, 0.4839, 0.9013], ["O", 0.7981, 0.876, 0.5524], ["O", 0.0207, 0.9609, 0.5716], ["P", 0.2025, 0.5986, 0.5052], ["Al", 0.8876, 0.9928, 0.5493], ["O", 0.8246, 0.3768, 0.8241], ["Al", 0.1062, 0.1414, 0.9357], ["O", 0.4642, 0.6962, 0.5193], ["O", 0.5749, 0.1308, 0.6833], ["O", 0.0102, 0.1754, 0.7143], ["O", 0.9333, 0.4371, 0.6287], ["P", 0.3076, 0.8618, 0.594], ["Al", 0.8448, 0.3546, 0.8735], ["Al", 0.2611, 0.3402, 0.9379], ["O", 0.5918, 0.9108, 0.5505], ["O", 0.3302, 0.2258, 0.8269], ["O", 0.3595, 0.8856, 0.4663], ["O", 0.2188, 0.6323, 0.8013], ["O", 0.901, 0.9189, 0.9813], ["Al", 0.2624, 0.2772, 0.7106], ["O", 0.3602, 0.3779, 0.9036], ["O", 0.5009, 0.9992, 0.9462], ["Al", 0.3249, 0.0793, 0.8303], ["O", 0.6152, 0.0562, 0.815], ["Al", 0.4299, 0.5624, 0.5323], ["Al", 0.6693, 0.5068, 0.5388], ["O", 0.1475, 0.5714, 0.7006], ["O", 0.6492, 0.5079, 0.5924], ["O", 0.5231, 0.3094, 0.5805]]}, "structure_after_r2scan": {"lattice_angstrom": [[12.219, 0.0, 0.0], [0.0, 12.219, 0.0], [0.0, 0.0, 34.632]], "sites_fractional": [["In", 0.9923, 0.9339, 0.4556], ["In", 0.2325, 0.2443, 0.4446], ["In", 0.9933, 0.493, 0.4375], ["In", 0.287, 0.7543, 0.4275], ["In", 0.432, 0.0251, 0.4542], ["In", 0.7831, 0.2549, 0.4193], ["In", 0.5535, 0.4988, 0.4484], ["In", 0.7463, 0.7619, 0.4354], ["As", 0.1258, 0.3723, 0.3969], ["As", 0.3636, 0.1349, 0.3943], ["As", 0.1282, 0.8708, 0.3978], ["As", 0.4028, 0.6025, 0.3984], ["As", 0.6256, 0.373, 0.3929], ["As", 0.9008, 0.0946, 0.3972], ["As", 0.6073, 0.8941, 0.4012], ["As", 0.8761, 0.6277, 0.3958], ["In", 0.9989, 0.2425, 0.3529], ["In", 0.2475, 0.9999, 0.3523], ["In", 0.001, 0.7504, 0.3526], ["In", 0.2548, 0.5006, 0.3537], ["In", 0.4963, 0.2468, 0.3512], ["In", 0.7464, 0.9952, 0.3548], ["In", 0.5104, 0.7562, 0.3544], ["In", 0.7543, 0.5048, 0.3519], ["As", 0.125, 0.125, 0.3087], ["As", 0.375, 0.375, 0.3087], ["As", 0.125, 0.625, 0.3087], ["As", 0.375, 0.875, 0.3087], ["As", 0.625, 0.125, 0.3087], ["As", 0.875, 0.375, 0.3087], ["As", 0.625, 0.625, 0.3087], ["As", 0.875, 0.875, 0.3087], ["In", 0.0, 0.0, 0.2646], ["In", 0.25, 0.25, 0.2646], ["In", 0.0, 0.5, 0.2646], ["In", 0.25, 0.75, 0.2646], ["In", 0.5, 0.0, 0.2646], ["In", 0.75, 0.25, 0.2646], ["In", 0.5, 0.5, 0.2646], ["In", 0.75, 0.75, 0.2646], ["As", 0.125, 0.375, 0.2205], ["As", 0.375, 0.125, 0.2205], ["As", 0.125, 0.875, 0.2205], ["As", 0.375, 0.625, 0.2205], ["As", 0.625, 0.375, 0.2205], ["As", 0.875, 0.125, 0.2205], ["As", 0.625, 0.875, 0.2205], ["As", 0.875, 0.625, 0.2205], ["In", 0.0, 0.25, 0.1764], ["In", 0.25, 0.0, 0.1764], ["In", 0.0, 0.75, 0.1764], ["In", 0.25, 0.5, 0.1764], ["In", 0.5, 0.25, 0.1764], ["In", 0.75, 0.0, 0.1764], ["In", 0.5, 0.75, 0.1764], ["In", 0.75, 0.5, 0.1764], ["As", 0.125, 0.125, 0.1323], ["As", 0.375, 0.375, 0.1323], ["As", 0.125, 0.625, 0.1323], ["As", 0.375, 0.875, 0.1323], ["As", 0.625, 0.125, 0.1323], ["As", 0.875, 0.375, 0.1323], ["As", 0.625, 0.625, 0.1323], ["As", 0.875, 0.875, 0.1323], ["In", 0.9945, 0.0058, 0.0894], ["In", 0.2412, 0.2536, 0.0885], ["In", 0.9995, 0.501, 0.0899], ["In", 0.2519, 0.7495, 0.0891], ["In", 0.4966, 0.0053, 0.0862], ["In", 0.7387, 0.2571, 0.0874], ["In", 0.5039, 0.5, 0.089], ["In", 0.7345, 0.7662, 0.0875], ["As", 0.1091, 0.3712, 0.0439], ["As", 0.3531, 0.12, 0.042], ["As", 0.1152, 0.8701, 0.0498], ["As", 0.3853, 0.6304, 0.0466], ["As", 0.6207, 0.3864, 0.0382], ["As", 0.8627, 0.1264, 0.0467], ["As", 0.6254, 0.8965, 0.0372], ["As", 0.8682, 0.6316, 0.0508], ["In", 0.9535, 0.2703, 0.0018], ["In", 0.2199, 0.9879, 0.0004], ["In", 0.9699, 0.7672, 0.0068], ["In", 0.2451, 0.506, 0.0111], ["In", 0.445, 0.2887, 0.0109], ["In", 0.7705, 0.0119, 0.9904], ["In", 0.4968, 0.7582, 1.0], ["In", 0.7829, 0.5052, 0.9997], ["O", 0.4433, 0.7205, 0.8586], ["Al", 0.2125, 0.859, 0.881], ["O", 0.0464, 0.3143, 0.5796], ["O", 0.4127, 0.178, 0.6286], ["O", 0.108, 0.9946, 0.9552], ["O", 0.2162, 0.9004, 0.6155], ["Al", 0.1904, 0.6323, 0.5975], ["P", 0.7088, 0.6706, 0.9408], ["O", 0.5111, 0.4786, 0.7338], ["O", 0.1872, 0.5196, 0.6312], ["Al", 0.8378, 0.3284, 0.495], ["O", 0.1687, 0.5953, 0.5492], ["O", 0.5439, 0.4724, 0.5106], ["P", 0.8948, 0.8802, 0.8123], ["O", 0.1939, 0.3563, 0.6796], ["O", 0.3198, 0.9177, 0.9101], ["O", 0.8442, 0.2775, 0.5867], ["O", 0.2226, 0.1909, 0.9452], ["P", 0.7429, 0.4455, 0.8085], ["Al", 0.2098, 0.4997, 0.8331], ["O", 0.2084, 0.3657, 0.8185], ["Al", 0.7012, 0.2036, 0.9038], ["O", 0.8363, 0.613, 0.6117], ["Al", 0.6985, 0.6272, 0.5954], ["O", 0.371, 0.7457, 0.7905], ["O", 0.8315, 0.1949, 0.88], ["O", 0.3158, 0.0123, 0.7828], ["O", 0.7897, 0.5043, 0.7744], ["O", 0.0711, 0.8852, 0.8898], ["P", 0.6537, 0.8366, 0.6498], ["O", 0.9513, 0.4002, 0.8945], ["O", 0.1445, 0.9158, 0.4971], ["O", 0.712, 0.3523, 0.8971], ["Al", 0.0642, 0.0022, 0.8588], ["O", 0.4004, 0.2825, 0.7023], ["P", 0.9555, 0.3033, 0.609], ["O", 0.7544, 0.1234, 0.9425], ["Al", 0.0719, 0.2596, 0.5324], ["O", 0.8317, 0.0546, 0.6707], ["O", 0.3515, 0.8907, 0.9819], ["Al", 0.2845, 0.0025, 0.7355], ["O", 0.7644, 0.7135, 0.7407], ["O", 0.5133, 0.0856, 0.5761], ["Al", 0.7159, 0.1418, 0.6687], ["O", 0.9781, 0.6037, 0.6625], ["Al", 0.9486, 0.6994, 0.6231], ["O", 0.7297, 0.522, 0.8441], ["O", 0.0923, 0.5067, 0.8601], ["Al", 0.2645, 0.8415, 0.5036], ["O", 0.8377, 0.0739, 0.5808], ["O", 0.7311, 0.7806, 0.9211], ["Al", 0.5362, 0.9527, 0.5906], ["Al", 0.5204, 0.4195, 0.6046], ["O", 0.5333, 0.1118, 0.4872], ["O", 0.3047, 0.719, 0.601], ["O", 0.9554, 0.9855, 0.8246], ["O", 0.5074, 0.5984, 0.8045], ["Al", 0.9095, 0.1816, 0.6837], ["O", 0.8156, 0.6172, 0.9539], ["P", 0.4492, 0.1885, 0.5863], ["Al", 0.7723, 0.8833, 0.8889], ["O", 0.4042, 0.9734, 0.7124], ["O", 0.7869, 0.2502, 0.6879], ["O", 0.3257, 0.518, 0.8616], ["O", 0.222, 0.7821, 0.8373], ["Al", 0.9982, 0.9026, 0.9367], ["O", 0.7798, 0.4254, 0.5235], ["O", 0.3075, 0.5186, 0.5046], ["O", 0.8431, 0.8268, 0.8482], ["O", 0.5548, 0.848, 0.6757], ["P", 0.2176, 0.4769, 0.6712], ["P", 0.0367, 0.6183, 0.7028], ["O", 0.9274, 0.8357, 0.6313], ["O", 0.1375, 0.127, 0.5427], ["O", 0.3479, 0.1945, 0.5613], ["Al", 0.1319, 0.6712, 0.9396], ["O", 0.0452, 0.9772, 0.6582], ["O", 0.6938, 0.1722, 0.6191], ["O", 0.0811, 0.7232, 0.6068], ["O", 0.2361, 0.7218, 0.9075], ["O", 0.647, 0.9472, 0.8753], ["O", 0.7399, 0.2306, 0.4765], ["O", 0.143, 0.9504, 0.7298], ["O", 0.9763, 0.2147, 0.6381], ["O", 0.5198, 0.3682, 0.6535], ["O", 0.324, 0.3743, 0.9812], ["Al", 0.2627, 0.1759, 0.523], ["P", 0.694, 0.897, 0.5255], ["O", 0.2946, 0.1145, 0.4798], ["O", 0.6805, 0.6353, 0.5449], ["O", 0.4092, 0.5572, 0.9225], ["Al", 0.598, 0.6904, 0.5067], ["O", 0.9749, 0.8126, 0.7886], ["O", 0.2557, 0.2691, 0.76], ["O", 0.8686, 0.3845, 0.4484], ["O", 0.1087, 0.5372, 0.4826], ["O", 0.2343, 0.1154, 0.7019], ["O", 0.0705, 0.7356, 0.7055], ["O", 0.6979, 0.1947, 0.5481], ["Al", 0.1022, 0.0538, 0.6972], ["Al", 0.8573, 0.5133, 0.6504], ["O", 0.2263, 0.7035, 0.4902], ["O", 0.1807, 0.7777, 0.7661], ["O", 0.9613, 0.5769, 0.7334], ["O", 0.884, 0.8152, 0.4617], ["O", 0.4508, 0.0173, 0.8547], ["Al", 0.4874, 0.2216, 0.6683], ["O", 0.6492, 0.9348, 0.6217], ["Al", 0.6619, 0.1377, 0.5024], ["O", 0.4012, 0.3753, 0.7961], ["O", 0.5987, 0.1464, 0.8753], ["O", 0.6664, 0.8148, 0.4937], ["O", 0.2081, 0.9977, 0.8527], ["P", 0.4753, 0.7136, 0.8158], ["O", 0.6296, 0.3987, 0.7994], ["Al", 0.0551, 0.8402, 0.7437], ["P", 0.4041, 0.4672, 0.891], ["O", 0.0403, 0.5663, 0.9247], ["O", 0.4488, 0.7776, 0.9371], ["O", 0.7774, 0.5244, 0.689], ["O", 0.646, 0.9295, 0.7382], ["O", 0.7261, 0.007, 0.5083], ["Al", 0.5093, 0.4636, 0.7824], ["O", 0.6424, 0.6347, 0.4619], ["P", 0.3011, 0.3, 0.7996], ["O", 0.0333, 0.1095, 0.8899], ["O", 0.7579, 0.8484, 0.6749], ["O", 0.9542, 0.2628, 0.5085], ["P", 0.5743, 0.0361, 0.8556], ["Al", 0.7797, 0.8476, 0.7303], ["O", 0.3357, 0.5026, 0.6808], ["O", 0.1927, 0.2934, 0.505], ["P", 0.7654, 0.1747, 0.5835], ["Al", 0.0859, 0.9987, 0.5316], ["Al", 0.3778, 0.6893, 0.9037], ["Al", 0.6415, 0.9127, 0.7886], ["Al", 0.4509, 0.4223, 0.6955], ["O", 0.2993, 0.8689, 0.5509], ["O", 0.9563, 0.013, 0.5091], ["O", 0.8462, 0.371, 0.9773], ["O", 0.7918, 0.9033, 0.7858], ["O", 0.9199, 0.8867, 0.7191], ["Al", 0.8073, 0.5835, 0.7331], ["O", 0.8771, 0.9658, 0.9103], ["O", 0.1437, 0.393, 0.9195], ["Al", 0.0696, 0.8854, 0.6176], ["Al", 0.5383, 0.9686, 0.705], ["O", 0.6502, 0.7298, 0.6264], ["Al", 0.6514, 0.4794, 0.8837], ["O", 0.5159, 0.4502, 0.8729], ["O", 0.0366, 0.7709, 0.9521], ["O", 0.5623, 0.7992, 0.8057], ["O", 0.4199, 0.8876, 0.6076], ["O", 0.6485, 0.5934, 0.913], ["O", 0.9767, 0.1731, 0.9535], ["Al", 0.9039, 0.9297, 0.6699], ["P", 0.242, 0.729, 0.7989], ["O", 0.6378, 0.6814, 0.9773], ["O", 0.4251, 0.4997, 0.5809], ["Al", 0.8946, 0.1137, 0.9153], ["O", 0.1869, 0.6324, 0.9825], ["P", 0.4074, 0.9032, 0.941], ["P", 0.0568, 0.4658, 0.8999], ["O", 0.7932, 0.8623, 0.5501], ["O", 0.0228, 0.9381, 0.5725], ["P", 0.2007, 0.5845, 0.5064], ["Al", 0.8904, 0.9695, 0.5516], ["O", 0.8222, 0.3554, 0.8221], ["Al", 0.1035, 0.1267, 0.9343], ["O", 0.4641, 0.6774, 0.5201], ["O", 0.5784, 0.1108, 0.6835], ["O", 0.0142, 0.1517, 0.7132], ["O", 0.9335, 0.4121, 0.6287], ["P", 0.3095, 0.8432, 0.5944], ["Al", 0.8445, 0.3349, 0.8714], ["Al", 0.2594, 0.3239, 0.9385], ["O", 0.5885, 0.896, 0.5488], ["O", 0.3265, 0.2016, 0.825], ["O", 0.3573, 0.8707, 0.4662], ["O", 0.2232, 0.6049, 0.7998], ["O", 0.9012, 0.9067, 0.9805], ["Al", 0.2604, 0.2525, 0.7104], ["O", 0.3644, 0.357, 0.9056], ["O", 0.4994, 0.981, 0.942], ["Al", 0.3245, 0.0553, 0.8286], ["O", 0.6132, 0.0341, 0.813], ["Al", 0.4282, 0.5446, 0.5335], ["Al", 0.6667, 0.4861, 0.5392], ["O", 0.1424, 0.5433, 0.7012], ["O", 0.6473, 0.4871, 0.5928], ["O", 0.5181, 0.2907, 0.5805]]}, "definitions": "The barrier for holes is the channel's valence edge less the insulator's, and that for electrons is the insulator's conduction edge less the channel's. By our own rule, the glass's valence edge passes over one filled level for every 20 anions, which in oxides usually puts it 0.2 to 0.7 eV under the highest, and with nitrogen can put it further. Its conduction edge passes over up to as many empty levels that are spread over fewer than ten atoms.", "run_times": ["r²SCAN and HSE06 on the channel's crystal in our DFT code (8 atoms): 52 s on 16 vCPUs (AMD EPYC).", "melt, quench and vibrations of the glass with PET-MAD, 6 runs (112 atoms): 2,508 to 2,716 s each on 4 vCPUs (AMD EPYC).", "r²SCAN relaxation of the glass in our DFT code, 6 runs (112 atoms): 93 to 296 s each on 16 vCPUs (AMD EPYC, Intel Xeon).", "levels of the glass in our DFT code, once with HSE06 and twice with dielectric-dependent PBE0, 6 runs (112 atoms): 156 to 320 s each on 16 vCPUs (AMD EPYC).", "melt and quench of the insulator on the channel with PET-MAD, 10 runs (279 atoms): 1,210 to 2,333 s each on 16 vCPUs (AMD EPYC).", "r²SCAN relaxation of the stack in our DFT code, 10 runs (279 atoms): 258 to 650 s each on 16 vCPUs (AMD EPYC, Intel Xeon)."]}